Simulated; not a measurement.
{"formula": "RbBaUO4", "space_group": "I4mm", "property": "altermagnetism and spin splitting", "method": {"name": "r²SCAN+U (U = 1 eV on uranium)", "program": "dft", "known_error": "Its classing of a given order agreed with a second analysis for all 137 antiferromagnets in our tests, so it is as sure as the calculated order and structure."}, "notes": ["In the calculated order, spins are opposed in all of the U–U pairs at 4.41 Å and in none at 6.24 Å. The real crystal's pattern can be another.", "The values leave out spin–orbit coupling.", "The remaining notes are on the crystal's structure and ground state.", "The moments on uranium are the spins alone, without the orbital moment, which opposes the spin and is usually as large or larger. The real moments on uranium, and their order, may be quite different, or they may vanish.", "In our tests on UO₂, CeO₂ and CeF₃, the gap in r²SCAN+U was about 1 to 3 eV too narrow (against the measured gaps in Chen and Kaltsoyannis, J. Phys. Chem. C 126, 11426, 2022; Lukens et al., Chemical Science, 2023; and Itoh et al., Journal of Luminescence, 2009).", "With spin–orbit coupling a gap in r²SCAN+U is usually too narrow, so it needn't be nearer the real one than the gap without.", "r²SCAN+U can choose the wrong magnetic order, or give one to a crystal that really has none."], "structure": {"cell": {"a": 4.41, "c": 13.506}, "sites": [["Rb", "2a", 0, 0, 0], ["Ba", "2a", 0, 0, 0.2981], ["U", "2a", 0, 0, 0.6461], ["O", "2a", 0, 0, 0.4943], ["O", "2a", 0, 0, 0.7987], ["O", "4b", 0, 0.5, 0.1594]], "relaxed_in": "r²SCAN+U (U = 1 eV on uranium)", "starting_structure": "a calculated one from the Alexandria database"}, "values": {"is_altermagnet": false, "largest_spin_moment_within_a_sphere_μB": 0.87}, "ground_state": {"method": "r²SCAN+U", "program": "dft", "energy_above_hull_meV_per_atom": 0, "magnetic_order": "antiferromagnetic"}, "notes_on_the_results": {"notes": ["It isn't an altermagnet, since a translation takes one spin's atoms to the other's, which makes the two spins' bands the same at every k-point. None of the orders that were searched is one."]}}